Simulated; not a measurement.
{"material": "amorphous Hf₅₉Al₄₁ oxide", "family": "amorphous high-κ oxides", "design": {"base": "Al", "second": "Hf", "second_percent": 59, "third": null, "third_percent": 0, "fourth": null, "fourth_percent": 0, "nitrogen": 0}, "nominal_atomic_percent": {"Al": 14.67, "Hf": 21.11, "O": 64.22}, "method": "One cell of this glass, which learned potentials quenched from the melt and DFT then relaxed. One cell's values scatter about the glass's. Springs kept the hot anions from pairing. So fast a quench leaves more disorder than a real glass has, and the composition may really crystallise or unmix. VASP then calculated the cells in r²SCAN+rVV10 at one k-point, without spin. A cell counts as relaxed if no force is over 0.15 eV/Å. A learned potential proposes how the ions follow a strain or a field, and directions in which it slides are pinned. That can leave one cell's modulus a fifth too high. The moduli are Voigt's averages, an upper bound. Neighbours are counted within 1.32 times the cation's usual distance to its three nearest anions, and their means are over the cations. The mean bond length averages each kind of bond's median. The formation energy is from the elements' crystals and molecules, whose runs had their own cutoff and k-meshes, with no correction. The electrons' responses are plain r²SCAN's. The spectrum is of independent electrons on a finer mesh, with the empty bands raised by HSE06's shift. Tauc's line is fitted where α is 30,000 to 200,000 per cm, and no gap is given where it ends well below the cells' lowest transitions. The index is at 633 nm, from ε∞ in a finite field, with that spectrum's dispersion.", "check_against_measurements": {"summary": "Against measurements on dense films and bulk glasses of oxides and oxynitrides, this method's mean error, and its root-mean-square error in a change, were: density 1% low and 5% (45 cases); Young's modulus 18% low and 21% (29 cases); index 1% high and 3% (34 cases); dielectric constant κ 3% low and 37% (76 cases); Tauc gap 13% low and 23% (31 cases, and 1 with no value). Over amorphous materials of all sorts, they were 1% high and 2% for 50 bond lengths, and 1% high and 13% for 53 coordination numbers. No formation energy or thermal conductivity was compared.", "properties": {"density": {"bar": "met", "least_change_taken_as_resolved": "12%"}, "Young's modulus": {"bar": "missed, with an error in a change of 21% (23% among films), against a bar of 11% and 64% for predicting no change", "least_change_taken_as_resolved": "26%"}, "refractive index": {"bar": "missed, with an error in a change of 4.1% among films, against a bar of 3.5% and 19% for predicting no change", "least_change_taken_as_resolved": "7%"}, "dielectric constant κ": {"bar": "missed, with an error in a change of 37% (45% among films), against a bar of 15% and 90% for predicting no change", "least_change_taken_as_resolved": "57%"}, "Tauc gap": {"bar": "missed, with an error in a change of 23%, against a bar of 9% and 39% for predicting no change", "least_change_taken_as_resolved": "26%"}, "mean bond length": {"bar": "missed, with an error in a change of 2.7% among films, against a bar of 2% and 22% for predicting no change", "least_change_taken_as_resolved": "4%"}, "mean coordination number": {"bar": "missed, with an error in a change of 13% (15% among films), against a bar of 10% and 69% for predicting no change", "least_change_taken_as_resolved": "17%"}}}, "atoms_in_the_cell": {"Al": 14, "Hf": 21, "O": 63}, "density_g_per_cm3": 7.786, "youngs_modulus_gpa": 153.607, "mean_coordination": 5.829, "mean_bond_length_angstrom": 2.013, "formation_energy_ev_per_atom": -3.525, "static_dielectric_constant": 20.276, "refractive_index": 2.002, "tauc_gap_ev": 5.434, "bulk_modulus_gpa": 123.101, "shear_modulus_gpa": 59.444, "electronic_dielectric_constant": 3.906, "hse06_gap_between_levels_at_gamma_ev": 5.005, "failures": [], "structure_from_the_learned_potential": {"cubic_cell_side_angstrom": 10.36, "positions_angstrom": {"Al": [[5.457, 0.363, 8.744], [0.213, 9.873, 6.297], [1.035, 8.056, 9.247], [2.421, 0.472, 8.689], [3.254, 6.816, 0.507], [2.97, 9.145, 6.799], [5.167, 0.365, 1.617], [9.878, 5.245, 9.206], [0.375, 2.987, 0.521], [3.729, 1.528, 4.138], [9.156, 3.718, 2.855], [0.87, 1.205, 3.37], [2.246, 5.977, 7.856], [3.062, 1.531, 0.775]], "Hf": [[7.865, 1.718, 0.509], [7.658, 6.346, 4.335], [3.903, 3.738, 9.21], [8.21, 9.267, 8.176], [1.954, 3.535, 5.892], [5.387, 7.25, 8.055], [8.719, 1.595, 5.072], [6.085, 3.575, 2.661], [8.006, 9.023, 2.79], [0.141, 6.999, 5.482], [4.515, 5.803, 5.229], [5.537, 2.214, 6.411], [0.009, 6.555, 1.84], [2.457, 8.629, 3.517], [7.235, 4.909, 7.139], [5.659, 9.666, 5.163], [7.049, 6.02, 0.033], [0.14, 10.101, 0.777], [9.437, 2.445, 8.035], [2.766, 4.183, 2.561], [5.242, 7.375, 2.372]], "O": [[3.098, 5.643, 9.515], [2.652, 4.027, 7.687], [6.042, 9.344, 2.093], [3.862, 6.156, 7.02], [9.137, 5.416, 3.132], [5.765, 5.127, 8.661], [1.145, 7.006, 3.519], [3.535, 10.029, 4.722], [1.252, 5.558, 6.253], [8.491, 4.253, 8.6], [3.604, 3.273, 0.867], [7.357, 0.785, 9.199], [7.263, 7.083, 1.83], [3.578, 2.263, 5.92], [0.518, 6.457, 8.497], [2.553, 2.012, 9.452], [0.406, 3.734, 9.295], [7.678, 3.234, 3.798], [4.357, 3.138, 3.35], [1.727, 9.777, 9.948], [1.14, 9.935, 2.635], [2.452, 7.92, 8.123], [7.769, 2.766, 6.637], [3.662, 0.842, 2.368], [5.909, 5.535, 3.514], [9.638, 8.409, 1.648], [9.053, 3.198, 1.183], [9.728, 8.96, 9.433], [5.712, 4.154, 5.928], [7.75, 0.018, 4.348], [4.562, 0.56, 0.008], [6.207, 9.023, 8.73], [3.712, 5.771, 1.914], [6.521, 8.085, 4.093], [4.041, 7.405, 4.093], [9.839, 1.451, 9.876], [4.669, 8.479, 6.492], [0.136, 2.778, 6.422], [9.543, 8.437, 6.719], [3.484, 8.286, 1.747], [1.553, 0.034, 7.253], [1.248, 1.679, 1.409], [5.173, 7.048, 0.113], [6.567, 4.286, 0.866], [7.494, 6.929, 8.49], [2.073, 2.333, 3.966], [8.759, 5.675, 5.891], [9.032, 7.783, 4.128], [9.138, 5.92, 0.278], [9.168, 0.537, 7.101], [6.301, 1.727, 1.74], [9.931, 2.388, 3.598], [3.891, 10.322, 7.929], [5.49, 1.248, 4.554], [1.571, 8.521, 5.582], [0.057, 0.421, 4.822], [5.214, 2.317, 8.401], [2.9, 4.796, 4.527], [6.345, 6.546, 6.178], [8.652, 0.327, 1.64], [0.907, 4.407, 1.714], [6.344, 0.29, 6.788], [1.444, 7.22, 0.495]]}}, "structure_relaxed_by_dft": {"cubic_cell_side_angstrom": 10.307, "positions_angstrom": {"Al": [[5.439, 0.362, 8.752], [0.205, 9.812, 6.272], [1.063, 8.07, 9.189], [2.435, 0.507, 8.638], [3.213, 6.802, 0.519], [2.99, 9.162, 6.705], [5.114, 0.302, 1.626], [9.838, 5.258, 9.121], [0.408, 2.995, 0.472], [3.694, 1.507, 4.173], [9.085, 3.682, 2.845], [0.849, 1.189, 3.343], [2.239, 5.948, 7.804], [3.032, 1.506, 0.8]], "Hf": [[7.763, 1.833, 0.504], [7.615, 6.301, 4.286], [3.908, 3.738, 9.185], [8.115, 9.266, 8.102], [1.928, 3.509, 5.866], [5.291, 7.204, 8.075], [8.682, 1.594, 5.066], [6.012, 3.51, 2.646], [7.98, 9.015, 2.753], [0.125, 6.958, 5.438], [4.493, 5.744, 5.183], [5.51, 2.158, 6.423], [10.297, 6.551, 1.837], [2.454, 8.597, 3.492], [7.179, 4.884, 7.086], [5.672, 9.572, 5.154], [7.042, 5.905, 0.005], [0.096, 10.089, 0.736], [9.375, 2.454, 7.996], [2.735, 4.158, 2.555], [5.234, 7.303, 2.335]], "O": [[3.086, 5.638, 9.467], [2.667, 4.005, 7.648], [6.043, 9.246, 2.022], [3.832, 6.127, 6.961], [9.147, 5.361, 3.149], [5.697, 5.065, 8.627], [1.174, 6.976, 3.486], [3.483, 9.967, 4.806], [1.229, 5.512, 6.225], [8.41, 4.268, 8.596], [3.665, 3.231, 0.911], [7.323, 0.791, 9.179], [7.242, 6.941, 1.824], [3.556, 2.247, 5.919], [0.528, 6.481, 8.423], [2.526, 2.04, 9.434], [0.406, 3.747, 9.183], [7.611, 3.207, 3.784], [4.313, 3.106, 3.403], [1.738, 9.771, 9.902], [1.106, 9.869, 2.612], [2.515, 7.922, 8.094], [7.706, 2.759, 6.624], [3.626, 0.787, 2.41], [5.868, 5.472, 3.473], [9.551, 8.394, 1.574], [9.063, 3.205, 1.175], [9.695, 8.963, 9.329], [5.65, 4.096, 5.912], [7.715, 0.001, 4.327], [4.494, 0.527, 0.028], [6.144, 8.967, 8.742], [3.696, 5.741, 1.91], [6.515, 8.035, 4.041], [4.049, 7.393, 4.073], [9.777, 1.492, 9.82], [4.68, 8.435, 6.49], [0.098, 2.77, 6.355], [9.421, 8.406, 6.641], [3.479, 8.259, 1.719], [1.544, 0.048, 7.223], [1.243, 1.692, 1.418], [5.165, 6.974, 0.116], [6.624, 4.093, 0.802], [7.403, 6.855, 8.44], [2.045, 2.312, 3.967], [8.715, 5.631, 5.858], [9.018, 7.718, 4.042], [9.106, 5.905, 0.256], [9.135, 0.559, 7.069], [6.238, 1.657, 1.773], [9.872, 2.371, 3.581], [3.911, 0.062, 7.829], [5.457, 1.201, 4.57], [1.534, 8.477, 5.569], [0.052, 0.41, 4.798], [5.23, 2.302, 8.414], [2.842, 4.787, 4.499], [6.301, 6.491, 6.101], [8.595, 0.405, 1.63], [0.95, 4.431, 1.622], [6.423, 0.236, 6.774], [1.423, 7.214, 0.49]]}}, "run_times": ["melt and quench on the learned potential PET-MAD-S 1.6 (with VASP's single points, to correct its pressure), 4 runs (98 atoms): 2,858 to 3,148 s each on 4 vCPUs (Intel Xeon).", "r²SCAN+rVV10 relaxation in VASP, 6 runs (98 to 103 atoms): 214 to 661 s each on 16 vCPUs (AMD EPYC, Intel Xeon).", "r²SCAN response to a field in VASP, 4 runs (98 to 103 atoms): 679 to 1,653 s each on 16 vCPUs (AMD EPYC).", "r²SCAN+rVV10 force constants in VASP, 4 runs (98 to 103 atoms): 515 to 835 s each on 16 vCPUs (AMD EPYC, Intel Xeon).", "r²SCAN+rVV10 elastic constants in VASP, 6 runs (98 to 103 atoms): 695 to 1,142 s each on 16 vCPUs (AMD EPYC, Intel Xeon).", "HSE06 levels in VASP, 4 runs (98 to 103 atoms): 125 to 181 s each on 16 vCPUs (AMD EPYC, Intel Xeon).", "r²SCAN optical spectrum in VASP, 4 runs (98 to 103 atoms): 430 to 606 s each on 16 vCPUs (AMD EPYC).", "melt and quench on the learned potential PET-MAD-S 1.6, 2 runs (103 atoms): 4,311 to 4,903 s each on 4 vCPUs (Intel Xeon)."]}